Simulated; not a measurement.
{"film": "amorphous In–Ga–Zn oxide (In:Ga:Zn = 2:1:1)", "defect": "an oxygen vacancy", "method": "Plane-wave PAW DFT in VASP 6.6.1, with the potentials In_d, Ga_d_GW, Zn, O and H, at 450 eV, in a periodic amorphous cell of about 72 metal atoms, made self-consistent at the one k-point (¼, ¼, ¼). Each run begins with a rough one in PBEsol, which in a charged cell gives a BRMIX warning, as it starts from neutral atoms. Every run is a single point at a structure that r²SCAN relaxed in our DFT code, in a cell that a learned potential had quenched. A defect's structure is a minimum from a search about one site. It needn't be the lowest there, nor its charge the stable one. The cell has one defect for about 100 O, and a uniform background cancels any charge. Its O are matched to the perfect film's by the least movement, which also names any vacant site, and a distance from the defect is from the nearest of that site and its H. The O K edge is the absorption of X-rays by one O's 1s electron, in the dipole approximation, as the mean of three polarisations. The cell is made self-consistent, without spin, with a whole 1s electron or half of one taken from that O and from the cell, in the meta-GGA r²SCAN or LAK. With that density held, the empty levels are found at four special k-points. A line's energy is its level, plus the cost in total energy of the whole hole in the same functional, plus one constant for each method, which puts crystalline ZnO's highest peak at 537.6 eV, the median of seven published spectra, which span 1.1 eV. Lines are Gaussians, 1 eV wide at half height, and there are no vibrations or excitations of a second electron. Everything is for 528 to 548 eV. The edge is where the cross-section first reaches 0.25 Mb, the mean energy is weighted by it, and a peak is a maximum that stands out by 3% of the highest. An initial-state shift is the depth of r²SCAN's 1s level with no hole, less the mean in the perfect cell. For that, the levels of the half of the atoms that lie furthest from the defect are aligned with the perfect cell's. The O is the hydroxyl's, or at a vacancy the one within 4 Å whose level the vacancy changes most, up or down. It's compared with the O at the same site of the perfect film. A film's spectrum would be the mean over all its O. In, Ga and Zn count as bonded to O within 2.65, 2.35 and 2.5 Å, and to H within 2.45, 2.2 and 2.25, and H to O within 1.3.", "film's_making": "The film is modelled by 8 cubic, periodic and stoichiometric cells of 171 atoms, with no surface and no hydrogen of their own. A learned potential cooled each from a melt, at 10 K/ps from 1,900 to 700 K, at no pressure. r²SCAN relaxed the cells to zero pressure, though a cube keeps a shear stress of about 1 GPa, and aged them: it put a vacancy (neutral, and +2) or a proton at each O, or a hydride beside each metal atom, relaxed, undid that and relaxed again, and kept any form that was over 0.04 eV lower with no O–O or metal–metal bond. A wider search can still find lower ones. A sputtered or ALD film isn't made so, and its structure may differ.", "known_errors": "At three sites in r²SCAN with a whole hole, a 3×3×3 mesh in place of the four k-points changed the cross-section by 1% on average, and moved the edge and peaks by at most 0.1 eV, though a faint peak can come or go. No larger cell was tried, and no second code has repeated a spectrum.", "lab_check": "Six measured peaks of crystalline β-Ga₂O₃, In₂O₃ and Mg(OH)₂ were compared with our nearest ones. On the scale that we had fixed beforehand, from the highest peaks of ZnO and MgO, r²SCAN's with a whole hole were 1.0 eV off on average, or 30% of the peaks' spacing, which misses our bar of 15%. That matched different peaks of MgO, so after seeing the spectra we set the scale here on ZnO alone. On it the miss is 0.5 eV (15%) with a whole hole in either functional, which is no fresh test. Half a hole does as well on the oxides, but gives no separate first peak in the hydroxide. The heights weren't checked, and we found no measured spectrum of a film like these or of a defect.", "series": "O K edges: oxygen vacancies in amorphous In–Ga–Zn oxide (In:Ga:Zn = 2:1:1)", "cell": {"name": "cell 7, site 160", "atoms_with_no_defect": "In36 Ga18 Zn18 O99", "side_Å": 13.11, "film's_density_g/cm³": 6.1}, "charge": "0", "metals_about_the_vacant_site_in_the_perfect_film": "Ga2Zn", "atoms_within_4_Å_of_the_defect_or_described_below,_by_their_numbers_in_this_cell,_xyz_in_Å": "the vacant site: 0.00 0.00 0.00; Ga 37: -0.53 1.26 0.42; Ga 42: 1.45 -0.45 0.14; Zn 65: -0.89 -1.51 1.07; O 145: -1.27 0.79 -1.83; O 143: 0.76 -2.27 -0.11; O 122: -1.85 0.40 1.66; Ga 41: -1.76 -0.96 -1.89; O 141: -2.14 -1.77 -0.30; O 123: 1.37 2.05 -1.46; O 130: 2.40 -0.13 1.70; O 101: 0.87 2.57 1.17; O 127: 0.00 -1.59 2.71; O 147: -1.67 2.70 -0.01; O 139: 3.03 -0.32 -0.93; O 168: -0.37 -1.68 -2.86; Ga 46: 0.65 -3.10 -1.95; In 6: 0.18 2.04 -3.13; Ga 45: 1.24 3.57 -0.44; In 22: -1.30 -0.18 3.69; Zn 62: 3.06 1.37 -2.13", "about_this_form": ["In r²SCAN this form's highest filled level lies 0.3 to 0.7 eV under the conduction edge. "], "O": "atom 145", "is": "the most changed O within 4 Å", "neighbours_(and_how_many_O_each_metal_has)": "Ga at 1.82 Å (4 O), In at 2.13 Å (6 O), In at 2.31 Å (5 O)", "from_the_defect_Å": 2.36, "in_the_perfect_film": "Ga at 1.80 Å (4 O), In at 2.09 Å (6 O), In at 2.19 Å (5 O)", "moved_from_there_Å": 0.48, "initial-state_shift_in_r²SCAN_eV": 0.18, "of_which_the_change_from_the_perfect_film_eV": 0.5, "absorption_in_the_perfect_film": {"cross-section_in_Mb_at_every_0.5_eV_from_528_eV": {"r²SCAN, whole hole": "0.00 0.00 0.00 0.00 0.00 0.01 0.04 0.11 0.23 0.44 0.77 1.05 1.10 0.97 0.78 0.61 0.56 0.63 0.69 0.65 0.60 0.61 0.58 0.58 0.66 0.70 0.66 0.60 0.52 0.44 0.41 0.40 0.38 0.32 0.28 0.26 0.25 0.27 0.33 0.36 0.36", "r²SCAN, half a hole": "0.00 0.00 0.00 0.00 0.01 0.04 0.08 0.14 0.23 0.39 0.59 0.83 1.06 1.11 0.98 0.78 0.71 0.78 0.80 0.73 0.74 0.73 0.69 0.73 0.82 0.83 0.81 0.75 0.63 0.55 0.54 0.53 0.46 0.38 0.33 0.29 0.30 0.35 0.38 0.38 0.40", "LAK, whole hole": "0.00 0.00 0.00 0.00 0.00 0.01 0.05 0.12 0.23 0.45 0.77 1.03 1.04 0.93 0.77 0.60 0.54 0.61 0.67 0.63 0.57 0.58 0.57 0.57 0.63 0.67 0.65 0.60 0.52 0.43 0.40 0.39 0.37 0.32 0.27 0.25 0.24 0.27 0.32 0.35 0.35"}, "peaks_in_eV_(and_Mb)": {"r²SCAN, whole hole": "533.8 (1.11), 537.0 (0.69), 540.4 (0.70)", "r²SCAN, half a hole": "534.3 (1.12), 536.8 (0.81), 540.2 (0.84)", "LAK, whole hole": "533.7 (1.06), 537.0 (0.67), 540.5 (0.67)"}, "edge_eV": {"r²SCAN, whole hole": 532.07, "r²SCAN, half a hole": 532.07, "LAK, whole hole": 532.07}, "mean_energy_eV": {"r²SCAN, whole hole": 538.54, "r²SCAN, half a hole": 538.82, "LAK, whole hole": 538.54}}, "absorption_with_the_defect": {"cross-section_in_Mb_at_every_0.5_eV_from_528_eV": {"r²SCAN, whole hole": "0.00 0.00 0.00 0.00 0.00 0.02 0.06 0.14 0.26 0.43 0.69 0.97 1.13 1.13 1.02 0.90 0.84 0.80 0.74 0.62 0.52 0.48 0.48 0.48 0.48 0.49 0.45 0.41 0.40 0.40 0.40 0.41 0.39 0.35 0.32 0.31 0.29 0.31 0.37 0.42 0.43", "r²SCAN, half a hole": "0.00 0.00 0.00 0.00 0.02 0.06 0.11 0.18 0.26 0.39 0.57 0.85 1.11 1.19 1.13 1.14 1.12 1.02 0.91 0.77 0.70 0.66 0.63 0.61 0.62 0.59 0.52 0.51 0.51 0.51 0.52 0.50 0.44 0.40 0.36 0.33 0.33 0.39 0.44 0.47 0.46", "LAK, whole hole": "0.00 0.00 0.00 0.00 0.00 0.02 0.07 0.15 0.26 0.43 0.70 0.95 1.08 1.12 1.02 0.88 0.80 0.76 0.71 0.60 0.50 0.46 0.46 0.46 0.46 0.46 0.43 0.40 0.39 0.39 0.39 0.40 0.38 0.34 0.31 0.30 0.29 0.31 0.37 0.41 0.43"}, "peaks_in_eV_(and_Mb)": {"r²SCAN, whole hole": "534.2 (1.15)", "r²SCAN, half a hole": "534.4 (1.20)", "LAK, whole hole": "534.4 (1.12)"}, "edge_eV": {"r²SCAN, whole hole": 531.97, "r²SCAN, half a hole": 531.96, "LAK, whole hole": 531.96}, "mean_energy_eV": {"r²SCAN, whole hole": 538.38, "r²SCAN, half a hole": 538.56, "LAK, whole hole": 538.36}}, "change_from_the_perfect_film_eV": {"edge": {"r²SCAN, whole hole": -0.1, "r²SCAN, half a hole": -0.11, "LAK, whole hole": -0.1}, "mean energy": {"r²SCAN, whole hole": -0.17, "r²SCAN, half a hole": -0.26, "LAK, whole hole": -0.18}}, "run_times": ["r²SCAN ground state, with core levels and field gradients, in VASP, 2 runs (170 to 171 atoms): 644 to 933 s each on 16 vCPUs (AMD EPYC, Intel Xeon).", "r²SCAN single point with a core hole, and its absorption at that density, in VASP, 2 runs (170 to 171 atoms): 2,175 to 2,295 s each on 16 vCPUs (AMD EPYC).", "r²SCAN single point with half a core hole, and its absorption at that density, in VASP, 2 runs (170 to 171 atoms): 2,220 to 3,057 s each on 16 vCPUs (AMD EPYC, Intel Xeon).", "LAK single point with a core hole, and its absorption at that density, in VASP, 2 runs (170 to 171 atoms): 1,699 to 3,089 s each on 16 vCPUs (AMD EPYC).", "LAK ground state, with core levels and field gradients, in VASP, 2 runs (170 to 171 atoms): 830 to 1,139 s each on 16 vCPUs (AMD EPYC)."]}